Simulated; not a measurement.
{"formula": "Hf2FeZn", "space_group": "P4/mmm", "property": "relaxed structure and formation energy", "method": {"name": "r²SCAN", "program": "dft", "known_error": "On magnetic metals in our tests, it missed measured formation enthalpies by 0.08 eV per atom and volumes by 2% on average. Its competing phases and elements may have used any of our builds. Put on one zero, their energies agreed within 0.13 meV per atom in nine of ten, but about one magnetic run in fifty ended in another state."}, "notes": ["A learned potential took the relaxation's first steps, and DFT finished it. No distortion of lower symmetry was looked for, except any that an order of spins or orbitals brings, so the crystal may be unstable against one.", "The values with spin–orbit coupling rest on a further run, with no atom moved and the spins started along c. All the others leave it out.", "The hull is built from a list of measured and predicted phases of these elements, in the same method. Most of those were relaxed by a learned potential and then loosely by DFT, which in a few left the potential's cell as it was.", "In our tests the cohesive energies of 22 transition metals missed by 0.4 eV per atom on average, and a compound carries its elements' errors in proportion.", "The states at the Fermi level are averaged over about 0.1 eV.", "The formation energy is relative to hcp Hf, ferromagnetic bcc Fe and hcp Zn.", "Our list of phases has no other structure of this formula, so none was compared.", "r²SCAN puts the magnetic metals Cr, Fe and Co too low in energy beside many of their compounds, so one that has been made can seem unstable, most of all where that element is among its competing phases. In our tests, the formation energies of CoSb, Co₂P, Zr₂Co, HfCo₂, FeGe, FeSi and Cr₃Si lay about 0.1 to 0.2 eV per atom above measured ones, but those of Pt's alloys with Cr or Fe (CrPt₃, FePt, FePt₃ and Fe₃Pt) lay about as far below.", "r²SCAN can give a metal moments that are too large, or that the real one lacks, and can choose the wrong order."], "structure": {"cell": {"a": 4.534, "c": 3.286}, "sites": [["Hf", "2e", 0, 0.5, 0.5], ["Fe", "1a", 0, 0, 0], ["Zn", "1c", 0.5, 0.5, 0]], "relaxed_in": "r²SCAN", "before_relaxation": {"source": "a calculated one from the Alexandria database", "space_group": "P4/mmm", "cell": {"a": 4.55, "c": 3.241}, "sites": [["Hf", "2e", 0, 0.5, 0.5], ["Fe", "1a", 0, 0, 0], ["Zn", "1c", 0.5, 0.5, 0]]}}, "values": {"formation_energy_eV_per_atom": -0.165, "energy_above_hull_meV_per_atom": 69, "cohesive_energy_eV_per_atom": 4.88, "band_gap_eV": 0.0, "states_at_fermi_level_per_eV_per_atom": 0.5, "unenhanced_sommerfeld_coefficient_mJ_per_K2_per_mol_of_atoms": 1.18, "density_g_per_cm3": 11.76, "volume_Å3_per_atom": 16.89, "magnetic_order": "ferrimagnetic", "kind_of_order_is_decided_in_this_method": true, "net_moment_μB_per_formula_unit": 0.32, "formation_energy_with_spin_orbit_eV_per_atom": -0.171, "band_gap_with_spin_orbit_eV": 0.0, "states_at_fermi_level_with_spin_orbit_per_eV_per_atom": 0.53, "dimensions_of_bonding": 3, "is_polar": false, "nearest_neighbours_Å": {"Hf–Fe": 2.8, "Hf–Zn": 2.8}, "neighbours": {"Hf": "4 Fe at 2.80 Å, 4 Zn at 2.80 Å and 6 Hf (4 at 3.21 and 2 at 3.29 Å)", "Fe": "8 Hf at 2.80 Å, 4 Zn at 3.21 Å and 2 Fe at 3.29 Å", "Zn": "8 Hf at 2.80 Å, 4 Fe at 3.21 Å and 2 Zn at 3.29 Å"}, "lowest_mixture_of_other_formulas": [{"formula": "Hf2Zn", "space_group": "I4/mmm", "share_of_atoms": 0.422, "formation_energy_eV_per_atom": -0.202, "structure_is_from": "the Materials Project"}, {"formula": "HfFe2", "space_group": "Fd-3m", "share_of_atoms": 0.375, "formation_energy_eV_per_atom": -0.256, "structure_is_from": "the Materials Project"}, {"formula": "Hf6Zn7", "space_group": "R-3m", "share_of_atoms": 0.203, "formation_energy_eV_per_atom": -0.256, "structure_is_from": "OQMD"}], "energy_above_that_mixture_meV_per_atom": 69}, "run_times": {"relaxation_and_ground_state": ["The learned potential PET-OMat, first guess at the structure, which DFT may not use (4 atoms): 11 s on 4 vCPUs (AMD EPYC).", "r²SCAN single point, 3 runs (4 atoms, spin-polarised): from 19 s (175 k-points) to 30 s (432 k-points, light settings) on 4 vCPUs (Intel Xeon), summing to 72 s.", "r²SCAN relaxation (4 atoms, 512 k-points, spin-polarised, 5 steps): 28 s on 4 vCPUs (Intel Xeon).", "r²SCAN relaxation, 4 runs (spin-polarised): from 16 s (8 atoms, 256 k-points, 4 steps) to 31 s (4 atoms, 3,146 k-points, 5 steps) on 16 vCPUs (Intel Xeon), summing to 99 s.", "r²SCAN single point, 14 runs: from 8 s (4 atoms, 448 k-points, light settings) to 78 s (8 atoms, 648 k-points, spin-polarised) on 4 vCPUs (Intel Xeon), summing to 8.1 min.", "r²SCAN single point, 2 runs (16 atoms, spin-polarised, light settings): 15 s (128 k-points) and 30 s (112 k-points) on 16 vCPUs.", "r²SCAN single point with band energies (4 atoms, 3,146 k-points, bands at 273 k-points, spin-polarised): 11 s on 16 vCPUs (AMD EPYC).", "r²SCAN single point with density of states (4 atoms, 2,662 k-points, spin-polarised): 10 s on 16 vCPUs (AMD EPYC).", "r²SCAN+SOC single point with density of states (4 atoms, 2,662 k-points): 49 s on 16 vCPUs (Intel Xeon).", "Together these used 97 vCPU-minutes."]}}